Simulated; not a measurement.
{"formula": "NbFe6Al5", "space_group": "Immm", "property": "surface energy and work function", "of": {"face": "(1 0 0)", "termination": "NbFe6Al5, with NbFe6Al5 at 2.12 Å beneath it as cut"}, "method": {"name": "r²SCAN on a slab", "program": "dft", "known_error": "In our r²SCAN tests on four faces of Fe and Ni, work functions were 0.25 to 1.0 eV too low, and Fe's mean surface energy matched measurement; other magnets' are untested."}, "notes": ["The slab was started in the crystal's magnetic order, and no other was tried at the face.", "The surface stress is rough: in our test on one face of a metal, it went from 0.8 to 1.9 N/m with the mesh and the thickness.", "The moments are sizes, for each element's outermost atoms, however deep those lie. Each is within a sphere whose radius is about 0.4 of its atom's shortest bond, so a change in that bond at the face changes the value by that alone.", "The cut breaks 27.5 Fe–Al (2.51 to 2.60 Å), 16.5 Fe–Fe (2.97 to 3.00 Å), 5.5 Al–Al (2.99 Å), 5.5 Nb–Al (2.95 Å) and 5.5 Nb–Fe (2.61 Å) bonds per nm², for the two new faces together.", "The slab is bare and stoichiometric. A learned potential (PET-OMat) chose its cut and starting positions, from which r²SCAN relaxed it. A reconstruction may have been missed, and no other thickness was tried.", "The remaining notes are on the crystal's structure and ground state.", "r²SCAN puts the magnetic metals Cr, Fe and Co too low in energy beside many of their compounds, so one that has been made can seem unstable, most of all where that element is among its competing phases.", "r²SCAN can give a metal moments that are too large, or that the real one lacks, and can choose the wrong order."], "structure": {"cell": {"a": 4.233, "b": 5.739, "c": 12.652}, "sites": [["Nb", "2a", 0, 0, 0], ["Fe", "4h", 0, 0.2344, 0.5], ["Fe", "8l", 0, 0.2634, 0.1677], ["Al", "2d", 0.5, 0, 0.5], ["Al", "4i", 0, 0, 0.3287], ["Al", "4j", 0.5, 0, 0.162]], "relaxed_in": "r²SCAN", "starting_structure": "a calculated one from the Alexandria database", "slab": {"atoms": 72, "thickness_A": 12.7, "surface_cell": {"a": 5.74, "b": 12.65, "gamma": 90.0}}}, "values": {"surface_energy_J_per_m2": 1.99, "work_function_eV": 4.69, "tensile_surface_stress_averaged_over_directions_N_per_m": 1.5, "outer_atoms_move_out_from_slab_middle_A": {"Nb": 0.04, "Fe": {"least": -0.05, "greatest": 0.05}, "Al": {"least": -0.05, "greatest": 0.18}}, "moment_within_spheres_of_topmost_atoms_μB": {"Fe": 2.68}, "their_moment_within_spheres_in_the_crystal_μB": {"Fe": 2.05}}, "ground_state": {"method": "r²SCAN", "program": "dft", "energy_above_hull_meV_per_atom": 116, "magnetic_order": "antiferromagnetic"}, "run_times": {"this_property": ["The learned potential PET-OMat, first guess at the structure, which DFT may not use (24 atoms): 10 s on 4 vCPUs (AMD EPYC).", "The learned potential PET-OMat, screening and relaxations of candidate slabs, 4 runs: from 32 s (at most 96 atoms, 1 face) to 4.0 min (at most 96 atoms, 9 faces) on 16 vCPUs, summing to 9.0 min.", "r²SCAN relaxation in a fixed cell, 4 runs (spin-polarised, cell with vacuum): from 48 s (24 atoms, 63 k-points, 6 steps) to 4.8 min (72 atoms, 21 k-points, 9 steps) on 16 vCPUs (AMD EPYC), summing to 11 min.", "r²SCAN single point, 7 runs (spin-polarised): from 44 s (24 atoms, 800 k-points) to 3.7 min (72 atoms, 50 k-points, cell with vacuum) on 16 vCPUs, summing to 12 min.", "Together these used 8.7 vCPU-hours.", "These runs were for 4 cuts of its faces together."]}}